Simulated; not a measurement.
{"formula": "Fr2TlCuBr6", "space_group": "Fm-3m", "property": "relaxed structure and formation energy", "method": {"name": "r²SCAN+rVV10", "program": "our DFT code", "known_error": "On compounds with a large volume per atom in our tests, it missed measured formation enthalpies by 0.06 eV per atom and volumes by 1.7% on average."}, "notes": ["A learned potential took the relaxation's first steps, and DFT finished it. No distortion of lower symmetry was looked for, except any that an order of spins or orbitals brings, so the crystal may be unstable against one.", "The values with spin–orbit coupling rest on a further run, with no atom moved. All the others leave it out. In our tests on six compounds, our DFT code and VASP differed by 0.01 eV per atom on average in the coupling's effect on the formation energy.", "The hull is built from a list of measured and predicted phases of these elements, in the same method. Most of those were relaxed by a learned potential and then loosely by DFT, which in a few left the potential's cell as it was.", "The states at the Fermi level are averaged over about 0.1 eV.", "Our list of phases has no other structure of this formula, so none was compared.", "Nearly all the compounds of Fr from which the hull is built are copies of like elements' compounds, so a missing competing phase is likelier than usual.", "r²SCAN binds monovalent Cu in halides too weakly against divalent Cu and the metal, by 0.3 to 0.5 eV for each Cu atom in our tests against measurement. So it makes the real CuCl, CuBr and CuI unstable, and halides with less Cu too stable.", "Francium has no stable isotope, so this crystal is radioactive.", "r²SCAN+rVV10 puts Cu's and Ag's filled d levels too high, so such a compound's gap is typically 1 to 2 eV too narrow, and can close."], "values": {"formation_energy_eV_per_atom": -1.187, "energy_above_hull_meV_per_atom": 0, "band_gap_eV": 0.0, "states_at_fermi_level_per_eV_per_atom": 0.3, "unenhanced_sommerfeld_coefficient_mJ_per_K2_per_mol_of_atoms": 0.71, "density_g_per_cm3": 6.17, "volume_Å3_per_atom": 32.14, "magnetic_order": "none", "formation_energy_with_spin_orbit_eV_per_atom": -1.176, "band_gap_with_spin_orbit_eV": 0.0, "states_at_fermi_level_with_spin_orbit_per_eV_per_atom": 0.28, "dimensions_of_bonding": 3, "is_polar": false, "nearest_neighbours_Å": {"Cu–Br": 2.59, "Tl–Br": 2.85, "Fr–Br": 3.85}, "neighbours": {"Fr": "12 Br at 3.85 Å [FrBr₁₂ cuboctahedron]", "Tl": "6 Br at 2.85 Å [TlBr₆ octahedron]", "Cu": "6 Br at 2.59 Å [CuBr₆ octahedron]", "Br": "1 Cu at 2.59 Å, 1 Tl at 2.85 Å (Cu–Br–Tl 180°) and 4 Fr at 3.85 Å"}, "lowest_mixture_of_other_formulas": [{"formula": "FrCuBr3", "space_group": "I4/mmm", "share_of_atoms": 0.5, "formation_energy_eV_per_atom": -1.089, "structure_is_by_analogy": true}, {"formula": "Fr3Tl2Br9", "space_group": "R-3c", "share_of_atoms": 0.35, "formation_energy_eV_per_atom": -1.268, "structure_is_by_analogy": true}, {"formula": "TlBr", "space_group": "Pm-3m", "share_of_atoms": 0.1, "formation_energy_eV_per_atom": -0.954, "structure_is_from": "the Materials Project"}, {"formula": "FrBr", "space_group": "Pm-3m", "share_of_atoms": 0.05, "formation_energy_eV_per_atom": -1.992, "structure_is_by_analogy": true}], "energy_above_that_mixture_meV_per_atom": -3}, "structure": {"cell": {"a": 10.873}, "sites": [["Fr", "8c", 0.25, 0.25, 0.25], ["Tl", "4a", 0, 0, 0], ["Cu", "4b", 0.5, 0.5, 0.5], ["Br", "24e", 0.2621, 0, 0]], "relaxed_in": "r²SCAN+rVV10", "before_relaxation": {"source": "a guess, made by putting other elements into another crystal's structure, with its cell estimated from like compounds, by learned potentials and a fit to DFT's volumes", "space_group": "Fm-3m", "cell": {"a": 11.028}, "sites": [["Fr", "8c", 0.25, 0.25, 0.25], ["Tl", "4a", 0, 0, 0], ["Cu", "4b", 0.5, 0.5, 0.5], ["Br", "24e", 0.2615, 0, 0]]}}, "notes_on_the_results": {"notes": ["Through its 6 Br, Tl shares corners with 6 Cu. Through its 6 Br, Cu shares corners with 6 Tl. That count leaves out Fr.", "The formation energy is relative to bcc Fr (a calculated form, as the solid has never been made), hcp Tl, fcc Cu and solid Br₂.", "The relaxed crystal is itself among the listed phases, one built by analogy with a form of Cs₂TlCuBr₆.", "No lower state came from starting with parallel or opposed spins. The first, coarse run had moments, which died in the relaxation.", "It has no gap, as the valence and conduction bands overlap, by at least 0.32 eV.", "With spin–orbit coupling it has no gap, as the valence and conduction bands overlap by at least 0.28 eV. Without it there is none, as they overlap by at least 0.32 eV. The two overlaps come from different k-points, so a change in them needn't all be the coupling's."]}, "run_times": {"relaxation_and_ground_state": ["The learned potential PET-MAD, first guess at the structure, which DFT may not use (10 atoms): 10 s on 4 vCPUs (AMD EPYC).", "Our DFT code, r²SCAN+rVV10 single point, 6 runs (10 atoms): from 7 s (4×4×4 k-mesh, light settings) to 78 s (4×4×4 k-mesh, spin-polarised, light settings) on 4 vCPUs, summing to 3.5 min.", "Our DFT code, r²SCAN+rVV10 single point, 2 runs (20 atoms, 32 k-points, spin-polarised, light settings): 36 to 62 s each on 16 vCPUs (Intel Xeon).", "Our DFT code, r²SCAN+rVV10 relaxation, with its SCF unconverged, 2 runs (10 atoms, 5×5×5 k-mesh, spin-polarised, 1 step): 75 s to 2.6 min each on 16 vCPUs.", "Our DFT code, r²SCAN+rVV10 relaxation, 2 runs (10 atoms, 5×5×5 k-mesh, spin-polarised, 4 steps): 2.2 to 2.8 min each on 16 vCPUs (Intel Xeon).", "Our DFT code, r²SCAN+rVV10 single point with band energies, 2 runs (10 atoms, 5×5×5 k-mesh): 10 s (bands at 47 k-points) and 14 s (bands at 109 k-points) on 16 vCPUs.", "Our DFT code, r²SCAN+rVV10 single point with band energies, 2 runs (10 atoms, 5×5×5 k-mesh): 29 s (bands at 15 k-points) and 29 s (bands at 13 k-points) on 4 vCPUs (Intel Xeon).", "Our DFT code, r²SCAN+rVV10 single point with density of states (10 atoms, 4×4×4 k-mesh, 8×8×8 k-mesh for the density of states): 35 s on 4 vCPUs (Intel Xeon).", "Our DFT code, r²SCAN+rVV10+SOC single point with density of states (10 atoms, 4×4×4 k-mesh, 8×8×8 k-mesh for the density of states): 87 s on 16 vCPUs (Intel Xeon).", "Our DFT code, r²SCAN+rVV10+SOC single point with band energies (10 atoms, 4×4×4 k-mesh, bands at 9 k-points): 59 s on 16 vCPUs (Intel Xeon).", "Together these used 3.9 vCPU-hours."]}}